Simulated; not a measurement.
{"formula": "TiS2", "space_group": "R-3m", "property": "point defect", "of": {"defect": "O on S's site"}, "method": {"name": "r²SCAN+rVV10 supercell at one k-point, searched from several starting structures in PBEsol, corrected for its size, and set against HSE06's band edges", "program": "VASP 6.6.1, with our DFT code for the band edges and the permittivity, and pydefect 0.10.1 for the correction", "known_error": "This sort of defect wasn't checked systematically, but donors' levels deeper than 0.1 eV were 0.4 eV from measured ones on average, and anion vacancies' 0.6 eV; formation energies were 0.5 eV off for Schottky and Frenkel pairs, nearly all in halides, and a like calculation of neutral oxygen vacancies was 0.8 eV off."}, "notes": ["Charges from +2 to −2 were calculated, in a supercell of 48 atoms whose images lie 10.1 Å apart. There, at one mean-value k-point, away from Γ, VASP relaxed 14 defect structures with PBEsol, and then, with r²SCAN+rVV10, the best at each charge that the defect held. A relaxation stops, often at its first step in the second functional, once it is predicted to gain under 4 meV more in the first or 8 meV in the second, and that gain is counted. One that runs out of steps may have up to 50 meV left. The size correction (after Kumagai and Oba) uses a static permittivity of 6 to 130 by axis.", "O₂ is taken as no richer than at 1000 K and 1 bar, and all else is at 0 K.", "An electron that might trap itself beside it wasn't sought. Only the nearest neighbours are listed, so longer bonds may be left out."], "caution": "Some of these results are doubtful; see the notes after them.", "values": {"host_band_gap_eV": 0.66, "stable_charges": [0], "transition_levels": [], "formation_energy_with_fermi_level_at_valence_band_top_eV": {"0": 0.46}, "formation_energy_with_fermi_level_in_mid_gap_eV": 0.46, "growth_for_these_energies": {"favours_the_defect": "most", "chemical_potentials_from_elements_at_0_K_eV": {"O": -3.02, "S": -0.18}, "in_equilibrium_with": ["solid TiO₂ from the Materials Project"]}}, "structure": {"cell": {"a": 3.41, "c": 18.91}, "sites": [["Ti", "3a", 0, 0, 0], ["S", "6c", 0, 0, 0.4076]], "relaxed_in": "r²SCAN+rVV10", "starting_structure": "a calculated one from the Materials Project"}, "ground_state": {"method": "r²SCAN+rVV10", "program": "our DFT code", "energy_above_hull_meV_per_atom": 27, "magnetic_order": "none"}, "notes_on_the_results": {"notes": ["Aligned by the mean electrostatic potential, HSE06's valence-band top lies 0.19 eV below r²SCAN+rVV10's, and its conduction-band bottom 0.31 eV above r²SCAN+rVV10's, whose gap is 0.16 eV with the supercell's settings. Unless it is said below, a deep level stays put while those edges move, so its depth changes by that edge's shift.", "The defect is neutral at every Fermi level, with no level in the gap.", "At a charge of 0, it has 3 Ti at 1.98 Å, where S had 3 Ti at 2.42 Å, and lies 0.7 Å off the site.", "With the Fermi level at the valence-band top, the formation energy is 2.79 eV at a charge of +2. By these runs that charge is never stable, and in a larger cell the defect may not keep it.", "The remaining notes are on the crystal's structure and ground state.", "The crystal's relaxation moved far from the starting structure.", "The crystal lies 27 meV per atom above another structure of this formula, one from the Materials Project in space group P-3m1.", "In r²SCAN+rVV10, a gap as narrow as this crystal's is often half the real one, or less."]}, "run_times": {"this_property": ["Our DFT code, r²SCAN single point, 2 runs (3 atoms): 5 s (196 k-points) and 6 s (722 k-points) on 4 vCPUs (AMD EPYC).", "Our DFT code, r²SCAN single point with band energies, 3 runs (3 atoms, 432 k-points): from 5 s (bands at 8 k-points) to 7 s (bands at 214 k-points) on 4 vCPUs (AMD EPYC), summing to 17 s.", "Our DFT code, HSE06 single point with band energies (3 atoms, 256 k-points, bands at 1 k-point): 15 s on 16 vCPUs (AMD EPYC).", "Our DFT code, HSE06 single point (3 atoms, 256 k-points): 9 s on 16 vCPUs (AMD EPYC).", "Our DFT code, r²SCAN DFPT Γ-point phonons, permittivity and Born charges with their ground state (3 atoms, 722 k-points, 3,136-point k-mesh for the density and further k-points of its own for the field's response): 26 s on 16 vCPUs (AMD EPYC).", "pydefect, finite-size charge corrections, 14 runs: 3 to 4 s each on 4 vCPUs (AMD EPYC), summing to 50 s.", "Its runs, timed or not, include those on the perfect crystal, and any on an element, but not those behind its hull of competing phases."]}}